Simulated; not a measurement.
{"formula": "V5Mo4Fe", "space_group": "P4/mmm", "property": "magnetic moments under pressure", "method": {"name": "r²SCAN, from cells of slightly less and more volume with the shape and atoms relaxed, at 0 K", "program": "dft", "known_error": "In our tests of r²SCAN on three strongly magnetic metals, the net moment's fall with pressure was within 12% of the measured one in two of them, but three times too small in YFe₂, and in 29 crystals whose d ln m/d ln V was 1 or more, another meta-GGA found no magnetic order in half, and typically differed by a factor of two in the rest."}, "notes": ["The remaining notes are on the crystal's structure and ground state.", "r²SCAN puts the magnetic metals Cr, Fe and Co too low in energy beside many of their compounds, so one that has been made can seem unstable, most of all where that element is among its competing phases.", "r²SCAN can give a metal moments that are too large, or that the real one lacks, and can choose the wrong order."], "caution": "The crystal's structure or ground state is in some doubt; see the notes after the results.", "values": {"log_moment_slope_with_log_volume": 3.24, "hydrostatic_bulk_modulus_GPa": 209}, "structure": {"cell": {"a": 3.045, "c": 15.102}, "sites": [["V", "1a", 0, 0, 0], ["V", "2g", 0, 0, 0.2034], ["V", "2g", 0, 0, 0.4042], ["Mo", "2h", 0.5, 0.5, 0.1014], ["Mo", "2h", 0.5, 0.5, 0.3048], ["Fe", "1d", 0.5, 0.5, 0.5]], "relaxed_in": "r²SCAN", "starting_structure": "a calculated one from the Alexandria database"}, "ground_state": {"method": "r²SCAN", "program": "dft", "energy_above_hull_meV_per_atom": 17, "magnetic_order": "antiferromagnetic", "kind_of_order_is_decided_in_this_method": false}, "notes_on_the_results": {"notes": ["With 2% less and more volume (steps of 0.02 in ln V), and the shape and atoms relaxed, in the same magnetic order, the pressure changes by +4.37 and −4.00 GPa, which is a bulk modulus of 209 GPa. Each 1% of volume changes a by 0.33% and c by 0.33%.", "The integral of the spin density's size, which is 0.57 μB per atom, changes by −6.39% when squeezed and by +6.55% when stretched, so d ln m/d ln V is 3.24.", "The remaining notes are on the crystal's structure and ground state.", "The magnetic order is undecided, since the lowest states are too close to rank with confidence."]}, "run_times": {"this_property": ["r²SCAN relaxation in a fixed cell, 5 runs (20 atoms, 324 k-points, spin-polarised): from 47 s to 2.7 min (both of those: 3 steps) on 16 vCPUs, summing to 8.2 min."]}}